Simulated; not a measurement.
{"conductor": "Cu (fcc)", "space_group": "Fm-3m (225)", "shape": "a free-standing wire along [110]", "atoms_in_the_bare_cut's_repeat": "Cu23", "nominal_diameter_nm_at_r²SCAN's_lattice": 1.15, "series": ["The wires of Cu (fcc) along [110]", "Conductors' bare wires of about 1.25 nm in diameter"], "about": "The ballistic conductance counts the channels that are open along the current, with the atoms at rest. It's the most that this perfect periodic structure could pass, with ideal contacts, and isn't a resistivity: a real line conducts far less once it's longer than a mean free path, and roughness can scatter its surface's states most.", "method": "Plane-wave PAW DFT in VASP, in r²SCAN, PBEsol and RPBE, at 450 eV, with the datasets Cu, about 11 Å of vacuum and no dipole correction. The structure is r²SCAN's, and in PBEsol and RPBE it's scaled evenly to that method's own bulk volume, without being relaxed again. The self-consistent run, which gives the work function, has a Gaussian smearing of 0.06 eV, and k-points that span 60 Å or more. In its fixed potential we took the bands and their slopes at 63 k-points in r²SCAN, on a mesh that is 3 times as fine near the Fermi level. Our own script then continued each level linearly across its cell of that mesh, found the chemical potential at 300 K, and averaged the number of open channels over the electrons' energies. The bulk's values are calculated likewise, along the same direction. The nominal diameter and cross-section are those of a cylinder that holds the conductor's atoms at the bulk's mean volume for an atom. The excess energy is at 0 K, over as much of the bulk crystal as its atoms make. 1 fΩ m² is 10⁻¹⁵ Ω m², and one quantum is 77.5 µS.", "structure_found_by": "Of the round cuts of about this diameter through the crystal, we took the one that breaks the fewest bonds for its girth, by a count of bonds and not by DFT. It keeps r²SCAN's bulk lattice along its axis, in the shortest repeat. PBEsol relaxed all its atoms, both as cut and from a shaken start with no symmetry. The shaken one ended no lower, to within 8 meV, so r²SCAN then relaxed the other. Longer repeats and other packings weren't searched, so it needn't be the lowest form, and a real wire might reconstruct or break up. r²SCAN's relaxation has 0.1 eV of smearing, and k-points that span 40 Å or more. With those it also tried a start with parallel moments and one with mixed signs. No moment of 0.1 μB stayed that lowers the cell by 3 meV, so the final runs start with no spin. r²SCAN was also searched again with its final run's settings, from parallel and mixed moments, and the lowest settled state is taken if it's over 3 meV lower, in that method alone and with no further relaxation.", "tests": "Our sums gave free electrons' exact conductance within 1% in one, two and three dimensions, but they can miscount at a node or a small gap, usually upwards, unless the mesh there is very fine. Several metals' bulk conductances are within about 1% of those that a second code, our DFT code, gave by another method, and CoSi's and CuAl2's within 3%. A finer mesh moved most tested bulks' by at most about 1%. In six wires, of Cu, Ru, Mo, NiAl, CoSi and NbAs, a cutoff of 600 eV, 5 Å more vacuum or denser k-points in the self-consistent run moved r²SCAN's conductance by at most 1.3%, its excess energy by 0.2% and its work function by 0.09 eV (2%). Two other settings matter more. ", "lab_check": "The conductance hasn't been checked against measurements. The work functions missed our check, on 24 clean faces of ten elements, in films of 1.5 nm or more, against Derry, Kern and Worth's recommended values (as arXiv:1902.07811 quotes them). On average r²SCAN's were 0.28 eV (5.9%) off, PBEsol's 0.20 eV (4.2%) and RPBE's 0.41 eV (8.7%), mostly too low, where our mark was 5%. Their changes between faces were 38 to 43% off, against a mark of 35%, though about 89% had the right sign.", "results": {"r²SCAN": {"ballistic_conductance_along": {"[110]": {"in_quanta_of_2e2_over_h": 14.5, "per_area_of_the_cross_section_per_fOhm_m2": 1.08, "the_bulk's_per_fOhm_m2": 1.17, "over_the_bulk's": 0.92, "quanta_with_the_chemical_potential_shifted_by_eV": {"-0.2": 15.7, "-0.1": 14.3, "+0.1": 16.1, "+0.2": 15.2}, "conductivity_over_the_bulk's_if_all_states_had_one_lifetime": 0.809}}, "density_of_states_at_the_chemical_potential_per_eV_and_atom_of_the_conductor": 0.274, "the_bulk's_density_of_states": 0.282, "work_function_eV": 4.52, "excess_energy_eV_per_atom": 0.437, "excess_energy_per_nominal_surface_J_m2": 1.76}, "PBEsol": {"lengths_scaled_by": 0.9966, "ballistic_conductance_along": {"[110]": {"in_quanta_of_2e2_over_h": 14.5, "per_area_of_the_cross_section_per_fOhm_m2": 1.09, "the_bulk's_per_fOhm_m2": 1.18, "over_the_bulk's": 0.918, "quanta_with_the_chemical_potential_shifted_by_eV": {"-0.2": 15.7, "-0.1": 14.5, "+0.1": 16.2, "+0.2": 15.4}, "conductivity_over_the_bulk's_if_all_states_had_one_lifetime": 0.807}}, "density_of_states_at_the_chemical_potential_per_eV_and_atom_of_the_conductor": 0.288, "the_bulk's_density_of_states": 0.295, "work_function_eV": 4.61, "excess_energy_eV_per_atom": 0.451, "excess_energy_per_nominal_surface_J_m2": 1.83}, "RPBE": {"lengths_scaled_by": 1.0272, "ballistic_conductance_along": {"[110]": {"in_quanta_of_2e2_over_h": 14.7, "per_area_of_the_cross_section_per_fOhm_m2": 1.04, "the_bulk's_per_fOhm_m2": 1.12, "over_the_bulk's": 0.926, "quanta_with_the_chemical_potential_shifted_by_eV": {"-0.2": 16.5, "-0.1": 15.2, "+0.1": 15.8, "+0.2": 15.4}, "conductivity_over_the_bulk's_if_all_states_had_one_lifetime": 0.824}}, "density_of_states_at_the_chemical_potential_per_eV_and_atom_of_the_conductor": 0.295, "the_bulk's_density_of_states": 0.309, "work_function_eV": 4.35, "excess_energy_eV_per_atom": 0.324, "excess_energy_per_nominal_surface_J_m2": 1.24}}, "agreement_on_the_conductance_per_area": {"[110]": {"range_across_methods_as_percent_of_their_mean": 5, "it_is": "below the bulk's in every method"}}, "inside_the_wire": {"about": "In r²SCAN. The shares of the conductance along [110] weigh each state by its projections on the atoms' spheres, which favour d orbitals.", "a_bond_joins_atoms_of_the_ideal_cut_within_A": 3.03, "percent_of_the_bulk's_bonds_lost": 20, "mean_change_in_a_bond's_length_percent": -0.8, "widest_distance_across_between_nuclei_A": 10.8, "percent_of_atoms_that_lost_a_bond": 61, "percent_of_the_conductance_on_those": 63}, "structure_in_r²SCAN": {"repeat_A": [[2.5284, 0.0, 0.0]], "currents'_directions": {"[110]": [1.0, 0.0, 0.0]}, "atoms_A": [["Cu", 0.0, 5.5, 9.526], ["Cu", 1.264, 6.228, 11.587], ["Cu", 1.264, 7.69, 9.525], ["Cu", 1.264, 3.31, 9.528], ["Cu", 1.264, 4.772, 7.465], ["Cu", 0.0, 4.047, 11.574], ["Cu", 0.0, 6.953, 7.478], ["Cu", 0.0, 8.399, 11.575], ["Cu", 0.0, 2.601, 7.477], ["Cu", 1.264, 4.784, 13.642], ["Cu", 1.264, 9.152, 7.48], ["Cu", 1.265, 1.848, 11.573], ["Cu", 1.264, 6.216, 5.41], ["Cu", 0.0, 6.925, 13.657], ["Cu", 0.0, 9.875, 9.497], ["Cu", 0.0, 1.125, 9.556], ["Cu", 0.0, 4.075, 5.396], ["Cu", 0.0, 2.652, 13.547], ["Cu", 0.0, 8.348, 5.506], ["Cu", 1.264, 9.047, 13.568], ["Cu", 1.264, 10.492, 11.53], ["Cu", 1.264, 0.508, 7.523], ["Cu", 1.264, 1.953, 5.485]]}, "run_times": ["r²SCAN relaxation of a bulk crystal, in VASP (1 atoms): 18 s on 16 vCPUs (AMD EPYC).", "r²SCAN bands of a bulk crystal, in VASP (1 atoms): 175 s on 16 vCPUs (AMD EPYC).", "PBEsol relaxation of a bulk crystal, in VASP, 2 runs (1 atoms): 5 to 10 s each on 16 vCPUs (AMD EPYC).", "PBEsol bands of a bulk crystal, in VASP (1 atoms): 83 s on 16 vCPUs (AMD EPYC).", "RPBE relaxation of a bulk crystal, in VASP, 2 runs (1 atoms): 6 to 14 s each on 16 vCPUs (AMD EPYC).", "RPBE bands of a bulk crystal, in VASP (1 atoms): 78 s on 16 vCPUs (AMD EPYC).", "PBEsol relaxation of a wire, in VASP, 2 runs (23 atoms): 348 to 459 s each on 32 vCPUs (AMD EPYC).", "r²SCAN relaxation of a wire, in VASP (23 atoms): 700 s on 32 vCPUs (AMD EPYC).", "r²SCAN single point of a wire, in VASP, 4 runs (23 atoms): 669 to 1,728 s each on 32 vCPUs (AMD EPYC).", "r²SCAN bands of a wire, in VASP (23 atoms): 1,598 s on 32 vCPUs (AMD EPYC).", "r²SCAN single point of a bulk crystal, in VASP (1 atoms): 53 s on 16 vCPUs (AMD EPYC).", "PBEsol bands of a wire, in VASP (23 atoms): 984 s on 32 vCPUs (AMD EPYC).", "PBEsol single point of a bulk crystal, in VASP (1 atoms): 20 s on 16 vCPUs (AMD EPYC).", "RPBE bands of a wire, in VASP (23 atoms): 1,036 s on 32 vCPUs (Intel Xeon).", "RPBE single point of a bulk crystal, in VASP (1 atoms): 20 s on 16 vCPUs (AMD EPYC)."]}